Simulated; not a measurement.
{"formula": "RbKCeF6", "space_group": "P-31c", "property": "relaxed structure and formation energy", "method": {"name": "r²SCAN", "program": "dft", "known_error": "On oxides and halides in our tests, it missed measured formation enthalpies by 0.07 eV per atom and volumes by 1% on average. Its competing phases and elements may have used any of our builds. Put on one zero, their energies agreed within 0.13 meV per atom in nine of ten, but about one magnetic run in fifty ended in another state."}, "notes": ["A learned potential took the relaxation's first steps, and DFT finished it. No distortion of lower symmetry was looked for, except any that an order of spins or orbitals brings, so the crystal may be unstable against one.", "The hull is built from a list of measured and predicted phases of these elements, in the same method. Most of those were relaxed by a learned potential and then loosely by DFT, which in a few left the potential's cell as it was.", "The formation energy is relative to bcc Rb, bcc K, fcc Ce and F₂ molecules.", "Our list of phases has no other structure of this formula, so none was compared.", "The gap of a halide in r²SCAN is typically 25 to 35% too narrow, by our tests."], "values": {"formation_energy_eV_per_atom": -3.568, "energy_above_hull_meV_per_atom": 75, "cohesive_energy_eV_per_atom": 4.77, "band_gap_eV": 3.58, "gap_is_direct": true, "least_direct_gap_eV": 3.58, "density_g_per_cm3": 3.2, "volume_Å3_per_atom": 21.85, "magnetic_order": "none", "dimensions_of_bonding": 3, "is_polar": false, "nearest_neighbours_Å": {"Ce–F": 2.17, "K–F": 2.66, "Rb–F": 2.83}, "neighbours": {"Rb": "6 F at 2.83 Å [RbF₆ octahedron, angles 83 to 97°]", "K": "6 F at 2.66 Å", "Ce": "6 F at 2.17 Å [CeF₆ octahedron, angles 84 to 95°]", "F": "1 Ce at 2.17 Å, 1 K at 2.66 Å and 1 Rb at 2.83 Å"}, "shortest_distances_of_other_pairs_Å": {"K–Ce": 3.83}, "lowest_mixture_of_other_formulas": [{"formula": "K2CeF6", "space_group": "P-62m", "share_of_atoms": 0.5, "formation_energy_eV_per_atom": -3.648, "structure_is_from": "the Materials Project"}, {"formula": "Rb2CeF6", "space_group": "C2/c", "share_of_atoms": 0.5, "formation_energy_eV_per_atom": -3.639, "structure_is_by_analogy": true}], "energy_above_that_mixture_meV_per_atom": 75}, "structure": {"cell": {"a": 6.642, "c": 10.296}, "sites": [["Rb", "2b", 0, 0, 0], ["K", "2c", "1/3", "2/3", 0.25], ["Ce", "2d", "2/3", "1/3", 0.25], ["F", "12i", 0.0537, 0.3928, 0.6385]], "relaxed_in": "r²SCAN", "before_relaxation": {"source": "a calculated one from the Alexandria database", "space_group": "P-31c", "cell": {"a": 6.744, "c": 10.086}, "sites": [["Rb", "2b", 0, 0, 0], ["K", "2c", "1/3", "2/3", 0.25], ["Ce", "2d", "2/3", "1/3", 0.25], ["F", "12i", 0.0566, 0.3952, 0.6362]]}}, "notes_on_the_results": {"notes": ["No moments survive from a start with parallel spins.", "The band gap is direct, at M. The conduction bands are as low at Γ, to within 0.01 eV."]}, "run_times": {"relaxation_and_ground_state": ["The learned potential PET-MAD, first guess at the structure, which DFT may not use (18 atoms): 13 s on 4 vCPUs (AMD EPYC).", "r²SCAN single point, 2 runs (18 atoms): 19 s (24 k-points, spin-polarised) and 38 s (144 k-points) on 4 vCPUs (Intel Xeon).", "r²SCAN relaxation (18 atoms, 24 k-points, 6 steps): 28 s on 4 vCPUs (Intel Xeon).", "r²SCAN single point with band energies (18 atoms, 24 k-points, bands at 38 k-points): 10 s on 16 vCPUs (Intel Xeon).", "r²SCAN single point with band energies (18 atoms, 24 k-points, bands at 22 k-points): 26 s on 4 vCPUs (Intel Xeon).", "Together these used 11 vCPU-minutes."]}}